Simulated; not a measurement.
{"formula": "Nb(S2)(P2S6)", "space_group": "Cmce", "property": "effective masses", "method": {"name": "r²SCAN+rVV10 without spin–orbit coupling or phonons, as the bare bands' conductivity masses, averaged over each edge's carriers at 300 K", "program": "The DFT code and BoltzTraP2 26.3.1"}, "notes": ["The layers lie in the ab plane.", "A carrier's mass is the harmonic mean over directions.", "The distance to the next band is the least at one k-point, among the states within 0.1 eV of the edge.", "A density-of-states mass gives the effective density of states at 300 K, and can lie under the conductivity mass where a band isn't parabolic.", "Values are capped at 50 mₑ. A heavier mass is only rough, and the interpolation's noise can make it far too light.", "Coordinates of k are in the reciprocal axes of the conventional cell.", "The remaining notes are on the crystal's structure and ground state.", "A real form can lie above another if it is made at high pressure or temperature. DFT can also misrank two forms, as r²SCAN puts rutile above anatase, and hcp Co above bcc.", "The gap in r²SCAN+rVV10 is typically 20 to 30% too narrow, by our tests."], "caution": "Some of these results are doubtful; see the notes after them.", "values": {"electron_mass_mₑ": 3.1, "electron_masses_by_direction_mₑ": {"along b": 1.8, "along c": 3.7, "along a": 7.3}, "electron_mass_within_layers_mₑ": 2.8, "electron_density_of_states_mass_mₑ": 2.7, "effective_density_of_conduction_states_at_300_K_per_cm3": 1.1e+20, "conduction_bottom_at": "zone-boundary point k = (1, 0, 0)", "distance_to_the_next_conduction_band_eV": 0.02, "hole_mass_mₑ": 19, "hole_masses_by_direction_mₑ": {"along a": 9.7, "along b": 23, "along c": "over 50"}, "hole_mass_within_layers_mₑ": 14, "hole_density_of_states_mass_mₑ": 12, "effective_density_of_valence_states_at_300_K_per_cm3": 1e+21, "valence_top_at": "near k = (0, 0.43, 0)", "distance_to_the_next_valence_band_eV": 0.0}, "structure": {"cell": {"a": 20.206, "b": 11.619, "c": 9.576}, "sites": [["Nb", "8d", 0.0705, 0, 0], ["P", "16g", 0.1889, 0.1862, 0.0162], ["S", "8f", 0, 0.014, 0.7845], ["S", "8f", 0, 0.143, 0.1253], ["S", "16g", 0.113, 0.1896, 0.8822], ["S", "16g", 0.1668, 0.0754, 0.1673], ["S", "16g", 0.2178, 0.1476, 0.5778]], "relaxed_in": "r²SCAN+rVV10", "starting_structure": "a measured one from the Crystallography Open Database"}, "ground_state": {"method": "r²SCAN+rVV10", "program": "dft", "energy_above_hull_meV_per_atom": 10, "magnetic_order": "none"}, "notes_on_the_results": {"notes": ["Holes, whose edge lies at a point near k = (0, 0.43, 0): 9.73 mₑ along a, 22.7 along b and 81 along c, with a harmonic mean of 18.8. Within the layers the mass runs from 9.73 mₑ along a to 22.7 along b, with a harmonic mean of 13.6. Their density-of-states mass, with all bands and valleys, is 11.9 mₑ. At the edge's own wavevector, the next band lies 0.05 eV lower. Among the states within 0.1 eV of the edge, that vertical distance falls to zero.", "The remaining notes are on the crystal's structure and ground state.", "The crystal lies 10 meV per atom above another structure of this formula, a measured one (COD 1536801) in space group P-4n2."], "on_the_method": {"known_error": "We have no test on bands as narrow as its electrons' and holes', whose masses depend strongly on the functional, and whose real carriers often hop as small polarons."}}, "run_times": {"this_property": ["r²SCAN+rVV10 single point with band energies, 7 runs (44 atoms, 8 k-points): from 8 s (bands at 1 k-point) to 2.1 min (bands at 320 k-points) on 16 vCPUs (AMD EPYC), summing to 7.0 min.", "BoltzTraP2, band interpolation and Boltzmann transport (44 atoms, 6 bands, 273 irreducible k-points): 4 s on 4 vCPUs (Intel Xeon).", "Together these used 1.9 vCPU-hours."]}}